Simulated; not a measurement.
{"formula": "Ca(VO)2(PO4)2·4H2O", "space_group": "P1", "property": "electric field gradients and quadrupole couplings", "method": {"name": "r²SCAN+U (U = 1 eV on V)", "program": "dft", "known_error": "In our tests on 74 crystals, none a known magnet or with a U, 83 quadrupole couplings lay typically 10% from the measured ones, but small ones can be far off, and in four salts with nearly degenerate d orbitals Fe's Mössbauer splittings were mostly 1.6 to 3 times too large."}, "notes": ["The gradients are for atoms at rest. Vzz is the tensor's principal value of largest size. A coupling is the size of eQVzz/h, for the isotope's tabulated quadrupole moment Q (Stone, IAEA, INDC(NDS)-0833, 2021). A site's number counts its element's sites in the structure's order.", "The gradients are those of the magnetic state, whose order, uneven filling of the orbitals or slight distortion can give a site a gradient or an asymmetry that the structure's symmetry forbids. Where it makes a site's atoms differ, the largest is given. An NQR line leaves out the hyperfine field of that order, which would split it.", "Our tests had no ²H. Where water or a CH₃, NH₃ or NH₄ group turns, a measured coupling is an average, and can be far smaller.", "The remaining notes are on the crystal's structure and ground state.", "r²SCAN+U can choose the wrong magnetic order, or give one to a crystal that really has none.", "A U can give moments to a compound with one d electron that really has none, as it does the metal SrVO₃, and VO₂, whose ions really pair."], "caution": "Some of these results are doubtful; see the notes after them.", "values": {"sites": {"Ca": {"Vzz_1e21_V_per_m2": -2.15, "asymmetry": 0.75, "isotope": "43Ca", "quadrupole_coupling_size_MHz": 2.12, "highest_NQR_line_MHz": 0.427}, "V1": {"Vzz_1e21_V_per_m2": 6.78, "asymmetry": 0.03, "Vzz_axis": "towards a neighbouring O", "isotope": "51V", "quadrupole_coupling_size_MHz": 8.52, "highest_NQR_line_MHz": 1.83}, "V2": {"Vzz_1e21_V_per_m2": 6.94, "asymmetry": 0.29, "Vzz_axis": "towards a neighbouring O", "isotope": "51V", "quadrupole_coupling_size_MHz": 8.73, "highest_NQR_line_MHz": 1.85}, "H1": {"Vzz_1e21_V_per_m2": 3.14, "asymmetry": 0.11, "isotope": "2H", "quadrupole_coupling_size_MHz": 0.217, "highest_NQR_line_MHz": 0.169}, "H2": {"Vzz_1e21_V_per_m2": 3.46, "asymmetry": 0.11, "isotope": "2H", "quadrupole_coupling_size_MHz": 0.239, "highest_NQR_line_MHz": 0.186}, "H3": {"Vzz_1e21_V_per_m2": 3.35, "asymmetry": 0.11, "isotope": "2H", "quadrupole_coupling_size_MHz": 0.232, "highest_NQR_line_MHz": 0.181}, "H4": {"Vzz_1e21_V_per_m2": 3.63, "asymmetry": 0.11, "isotope": "2H", "quadrupole_coupling_size_MHz": 0.251, "highest_NQR_line_MHz": 0.195}, "H5": {"Vzz_1e21_V_per_m2": 2.72, "asymmetry": 0.13, "isotope": "2H", "quadrupole_coupling_size_MHz": 0.188, "highest_NQR_line_MHz": 0.147}, "H6": {"Vzz_1e21_V_per_m2": 3.2, "asymmetry": 0.11, "isotope": "2H", "quadrupole_coupling_size_MHz": 0.221, "highest_NQR_line_MHz": 0.172}, "H7": {"Vzz_1e21_V_per_m2": 3.12, "asymmetry": 0.13, "isotope": "2H", "quadrupole_coupling_size_MHz": 0.216, "highest_NQR_line_MHz": 0.169}, "H8": {"Vzz_1e21_V_per_m2": 3.86, "asymmetry": 0.11, "isotope": "2H", "quadrupole_coupling_size_MHz": 0.267, "highest_NQR_line_MHz": 0.208}, "P1": {"Vzz_1e21_V_per_m2": -0.42, "asymmetry": 0.97}, "P2": {"Vzz_1e21_V_per_m2": -0.65, "asymmetry": 0.61}, "O1": {"Vzz_1e21_V_per_m2": 9.21, "asymmetry": 0.58, "isotope": "17O", "quadrupole_coupling_size_MHz": 5.7, "highest_NQR_line_MHz": 1.62}, "O2": {"Vzz_1e21_V_per_m2": 9.53, "asymmetry": 0.46, "isotope": "17O", "quadrupole_coupling_size_MHz": 5.9, "highest_NQR_line_MHz": 1.7}, "O3": {"Vzz_1e21_V_per_m2": -12.8, "asymmetry": 0.77, "isotope": "17O", "quadrupole_coupling_size_MHz": 7.91, "highest_NQR_line_MHz": 2.17}, "O4": {"Vzz_1e21_V_per_m2": -2.18, "asymmetry": 0.18, "isotope": "17O", "quadrupole_coupling_size_MHz": 1.35, "highest_NQR_line_MHz": 0.402}, "O5": {"Vzz_1e21_V_per_m2": 9.32, "asymmetry": 0.44, "isotope": "17O", "quadrupole_coupling_size_MHz": 5.77, "highest_NQR_line_MHz": 1.67}, "O6": {"Vzz_1e21_V_per_m2": -12.0, "asymmetry": 0.88, "isotope": "17O", "quadrupole_coupling_size_MHz": 7.45, "highest_NQR_line_MHz": 2.01}, "O7": {"Vzz_1e21_V_per_m2": 9.38, "asymmetry": 0.49, "isotope": "17O", "quadrupole_coupling_size_MHz": 5.8, "highest_NQR_line_MHz": 1.67}, "O8": {"Vzz_1e21_V_per_m2": 9.27, "asymmetry": 0.56, "isotope": "17O", "quadrupole_coupling_size_MHz": 5.74, "highest_NQR_line_MHz": 1.63}, "O9": {"Vzz_1e21_V_per_m2": -12.2, "asymmetry": 0.76, "isotope": "17O", "quadrupole_coupling_size_MHz": 7.54, "highest_NQR_line_MHz": 2.08}, "O10": {"Vzz_1e21_V_per_m2": 9.89, "asymmetry": 0.28, "isotope": "17O", "quadrupole_coupling_size_MHz": 6.12, "highest_NQR_line_MHz": 1.81}, "O11": {"Vzz_1e21_V_per_m2": 9.22, "asymmetry": 0.56, "isotope": "17O", "quadrupole_coupling_size_MHz": 5.71, "highest_NQR_line_MHz": 1.62}, "O12": {"Vzz_1e21_V_per_m2": -1.74, "asymmetry": 0.4, "isotope": "17O", "quadrupole_coupling_size_MHz": 1.08, "highest_NQR_line_MHz": 0.314}, "O13": {"Vzz_1e21_V_per_m2": -12.6, "asymmetry": 0.86, "isotope": "17O", "quadrupole_coupling_size_MHz": 7.81, "highest_NQR_line_MHz": 2.11}, "O14": {"Vzz_1e21_V_per_m2": 9.01, "asymmetry": 0.4, "isotope": "17O", "quadrupole_coupling_size_MHz": 5.58, "highest_NQR_line_MHz": 1.62}}}, "structure": {"cell": {"a": 6.343, "b": 6.34, "c": 6.6, "alpha": 72.9, "beta": 85.94, "gamma": 89.7}, "sites": [["Ca", "1a", -0.01, -0.0043, -0.0034], ["V", "1a", 0.206, 0.5335, 0.3622], ["V", "1a", 0.6956, 0.9661, 0.5416], ["H", "1a", 0.1087, 0.5596, 0.9425], ["H", "1a", 0.2989, 0.7265, 0.8581], ["H", "1a", 0.3391, 0.2174, 0.0672], ["H", "1a", 0.3481, 0.2858, 0.8155], ["H", "1a", 0.5467, 0.9977, 0.9304], ["H", "1a", 0.6056, 0.7549, 0.0399], ["H", "1a", 0.8198, 0.469, 0.827], ["H", "1a", 0.8355, 0.4012, 0.077], ["P", "1a", 0.1962, 0.0015, 0.4631], ["P", "1a", 0.6968, 0.5018, 0.4464], ["O", "1a", -0.0005, 0.9774, 0.6214], ["O", "1a", 0.1722, 0.8594, 0.3121], ["O", "1a", 0.2017, 0.6625, 0.9832], ["O", "1a", 0.1996, 0.4609, 0.6148], ["O", "1a", 0.2256, 0.2383, 0.3134], ["O", "1a", 0.346, 0.1603, 0.9438], ["O", "1a", 0.3846, 0.9281, 0.5984], ["O", "1a", 0.5178, 0.5759, 0.2946], ["O", "1a", 0.6527, 0.8838, 0.9197], ["O", "1a", 0.6681, 0.2613, 0.5815], ["O", "1a", 0.7057, 0.6364, 0.6066], ["O", "1a", 0.7401, 0.0263, 0.2884], ["O", "1a", 0.8971, 0.3783, 0.9462], ["O", "1a", 0.9004, 0.5401, 0.2961]], "relaxed_in": "r²SCAN+U (U = 1 eV on V)", "starting_structure": "a calculated one from the Materials Project"}, "ground_state": {"method": "r²SCAN+U", "program": "dft", "energy_above_hull_meV_per_atom": 0, "magnetic_order": "ferromagnetic", "kind_of_order_is_decided_in_this_method": false}, "notes_on_the_results": {"notes": ["By Löwdin's projections, V1's d orbitals hold 3.20 electrons, and dxy + dx²−y² − (dxz + dyz)/2 − dz² is +0.34, with z along the axis of Vzz; V2's d orbitals hold 3.18 electrons, and dxy + dx²−y² − (dxz + dyz)/2 − dz² is +0.36, with z along the axis of Vzz. These counts move charge from anions to cations, so they compare only between sites with like neighbours, and to about 0.03 electron. A positive imbalance makes Vzz more positive, but uneven p orbitals, which aren't counted, often outweigh it.", "Where the asymmetry is near 1, Vzz's sign and axis say little.", "The remaining notes are on the crystal's structure and ground state.", "The magnetic order is undecided, since the lowest states are too close to rank with confidence.", "The electrons with a U may settle in several states, and this is the lowest that a search found in this cell."]}, "run_times": {"this_property": ["r²SCAN+U single point with electric field gradients (27 atoms, 180 k-points, spin-polarised): 79 s on 16 vCPUs (AMD EPYC).", "r²SCAN+U single point (27 atoms, 180 k-points, spin-polarised): 90 s on 16 vCPUs (AMD EPYC).", "Together these used 45 vCPU-minutes."]}}